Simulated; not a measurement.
{"formula": "Cs2NaMoBr6", "space_group": "Fm-3m", "property": "orbital make-up of the electronic states", "method": {"name": "r²SCAN+U+rVV10 (U = 2.7 eV on Mo), with Löwdin's projections of the states", "program": "our DFT code", "known_error": "In our tests on eleven compounds of Cr to Ni, VASP's U, which acts on other orbitals than our DFT code's, gave the d states 1 to 9 points more of the valence edge, in one made the lowest empty state another band's, and moved the d states' centre up by up to 0.4 eV and the anion's p down by up to 0.6 in the five where those were compared, while another choice of orbitals often changes a share by 10 to 60% of itself."}, "notes": ["Our DFT code projects the states on free atoms' orbitals, made orthogonal by Löwdin's method, and our own script averages over energy, so counts and shares are approximate.", "A shell's centre is the mean energy of the middle 80% of its filled states, over all its element's atoms, and its marks are the means around their 10% and 90% points. Its count includes its share of the bonds, so a formally empty shell has one too.", "Energies are from the valence-band top, and states are counted down to −17 eV. A shell may have gaps between its marks, so its centre is a mean and needn't be a level. Weight in a distant band can pull a mark far out, and the centre too.", "The U lowers the filled states of the shell that it acts on and raises the empty ones, so these figures depend on its size.", "The shares of the highest filled and the lowest empty state are means over any states that are degenerate with them. Those within 0.3 eV can differ, since a flatter band nearby can outweigh that state.", "The rest of the states lies in shells that aren't named, such as most elements' outer s, or in no orbital, as between the atoms. Most metals' empty p shells aren't projected on, so their neighbours' counts and shares take in part of that weight.", "The empty d shell of Cs isn't projected on, so the other atoms' shares take in part of that weight.", "These states are calculated without spin–orbit coupling, which would split Br 4p and Cs 5p.", "The remaining notes are on the crystal's structure and ground state.", "r²SCAN+U+rVV10 can choose the wrong magnetic order, or give one to a crystal that really has none."], "caution": "The crystal's structure or ground state is in some doubt; see the notes after the results.", "values": {"filled_shells": {"Cs 5p": {"electrons_per_atom": 6.0, "centre_eV": -6.74, "lower_mark_eV": -6.8, "upper_mark_eV": -6.7}, "Mo 4d": {"electrons_per_atom": 4.6, "centre_eV": -2.47, "lower_mark_eV": null, "upper_mark_eV": -0.2}, "Br 4p": {"electrons_per_atom": 5.6, "centre_eV": -1.58, "lower_mark_eV": -3.2, "upper_mark_eV": -0.5}}, "shares_within_0.3_eV_of_the_valence_band_top_percent": {"Br 4p": 64, "Mo 4d": 34, "the rest": 2}, "shares_within_0.3_eV_of_the_conduction_band_bottom_percent": {"Mo 4d": 59, "Br 4p": 24, "the rest": 17}, "shares_of_the_highest_filled_state_percent": {"Br 4p": 63, "Mo 4d": 36, "the rest": 1}, "shares_of_the_lowest_empty_state_percent": {"Mo 4d": 60, "Br 4p": 19, "the rest": 21}}, "structure": {"cell": {"a": 10.935}, "sites": [["Cs", "8c", 0.25, 0.25, 0.25], ["Na", "4a", 0, 0, 0], ["Mo", "4b", 0.5, 0.5, 0.5], ["Br", "24e", 0.2607, 0, 0]], "relaxed_in": "r²SCAN+U+rVV10 (U = 2.7 eV on Mo)", "starting_structure": "a calculated one from the Materials Project"}, "ground_state": {"method": "r²SCAN+U+rVV10", "program": "our DFT code", "energy_above_hull_meV_per_atom": 0, "magnetic_order": "antiferromagnetic"}, "notes_on_the_results": {"notes": ["Part of Mo 4d lies far down, among the s bands, which pull its lower mark down to −4.8 eV, so that isn't given as a value.", "The highest energy at which Cs 5p holds most of the states is −6.65 eV, and the next band begins 2.55 eV above that.", "The remaining notes are on the crystal's structure and ground state.", "The gap in r²SCAN+U+rVV10 may be too narrow, but a U on Mo or W can also open a gap in a crystal that is really a metal."]}, "run_times": {"this_property": ["Our DFT code, r²SCAN+U+rVV10 single point with density of states (20 atoms, 48 k-points, 245-point k-mesh for the density of states, spin-polarised): 57 s on 16 vCPUs (Intel Xeon)."]}}